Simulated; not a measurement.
{"formula": "K2Na4Co2O5", "space_group": "P4_2/mnm", "property": "effective masses", "method": {"name": "r²SCAN+U without spin–orbit coupling or phonons, as the bare bands' conductivity masses, averaged over each edge's carriers at 300 K", "program": "The DFT code and BoltzTraP2 26.3.1"}, "notes": ["A carrier's mass is the harmonic mean over directions.", "The distance to the next band is the least at one k-point, among the states within 0.1 eV of the edge.", "The masses are averaged over magnetic domains.", "The moments are held in their order, which a real crystal may have lost at 300 K. Another order, even of nearly the same energy, can halve or double a heavy mass.", "Values are capped at 50 mₑ. A heavier mass is only rough, and the interpolation's noise can make it far too light.", "These masses can depend strongly on the U, and with the same U two codes differed by a quarter in one of our tests. Real carriers in such a crystal may hop as small polarons, which are left out.", "The remaining notes are on the crystal's structure and ground state.", "In our tests on oxides, the gap in r²SCAN with a U missed measured ones by 0.5 eV on average, and was about as often too wide as too narrow.", "r²SCAN+U can choose the wrong magnetic order, or give one to a crystal that really has none."], "caution": "Some of these results are doubtful; see the notes after them.", "values": {"electron_mass_mₑ": 0.68, "electron_masses_by_direction_mₑ": {"in the ab plane": 0.7, "along c": 0.66}, "electron_density_of_states_mass_mₑ": 0.67, "effective_density_of_conduction_states_at_300_K_per_cm3": 1.4e+19, "conduction_bottom_at": "Γ", "distance_to_the_next_conduction_band_of_its_spin_eV": 0.49, "hole_mass_mₑ": "over 50", "hole_masses_by_direction_mₑ": {"in the ab plane": "over 50", "along c": "over 50"}, "hole_density_of_states_mass_mₑ": 28, "effective_density_of_valence_states_at_300_K_per_cm3": 3.6e+21, "valence_top_at": "X", "distance_to_the_next_valence_band_of_its_spin_eV": 0.0}, "structure": {"cell": {"a": 6.289, "c": 10.316}, "sites": [["K", "4f", 0.3042, 0.3042, 0], ["Na", "4d", 0, 0.5, 0.25], ["Na", "4e", 0, 0, 0.2207], ["Co", "4g", 0.2139, 0.7861, 0], ["O", "2a", 0, 0, 0], ["O", "8j", 0.2158, 0.2158, 0.3358]], "relaxed_in": "r²SCAN+U (U = 2.3 eV on Co)", "starting_structure": "a measured one from the Crystallography Open Database"}, "ground_state": {"method": "r²SCAN+U", "program": "dft", "energy_above_hull_meV_per_atom": 0, "magnetic_order": "antiferromagnetic"}, "notes_on_the_results": {"notes": ["The valence band comes within 0.02 eV of its top at Γ too.", "Holes, whose edge lies at X: 120 mₑ in the ab plane and 64 along c, with a harmonic mean of 92. Their band comes within 0.02 eV of that edge at Γ, where the gap counts as direct. Their density-of-states mass, with all bands and valleys, is 27.6 mₑ. At the edge's own wavevector, the next band of its spin lies 0.06 eV lower. Among the states within 0.1 eV of the edge, that vertical distance falls to zero.", "The remaining notes are on the crystal's structure and ground state.", "The lowest calculated mixture of competing phases rests on the fitted energy of Co, with which that metal's compounds are usually off by 0.1 eV for each of its atoms, and seldom by over 0.3. Alloys and other metal-rich compounds of Co are left out in r²SCAN+U, and one of them might lower the mixture."], "on_the_method": {"known_error": "We have no test on magnets or on bands as narrow as its holes', whose masses depend strongly on the functional and the U, and whose real carriers often hop as small polarons."}}, "run_times": {"this_property": ["r²SCAN+U single point with band energies, 6 runs (26 atoms, 100 k-points, spin-polarised): from 52 s (bands at 38 k-points) to 3.4 min (bands at 320 k-points) on 16 vCPUs (AMD EPYC), summing to 10 min.", "BoltzTraP2, band interpolation and Boltzmann transport (26 atoms, 16 bands, 165 irreducible k-points): 5 s on 4 vCPUs (AMD EPYC).", "Together these used 2.7 vCPU-hours."]}}